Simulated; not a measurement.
{"material": "amorphous In₆₈Ga₂₀Zn₁₂ oxide", "family": "amorphous oxide semiconductors", "design": {"base": "In", "second": "Zn", "second_percent": 12, "third": "Ga", "third_percent": 20, "fourth": null, "fourth_percent": 0}, "nominal_atomic_percent": {"Ga": 8.2, "In": 27.87, "O": 59.02, "Zn": 4.92}, "method": "One cell of this glass, which learned potentials quenched from the melt and DFT then relaxed. One cell's values scatter about the glass's. Springs kept the hot anions from pairing. So fast a quench leaves more disorder than a real glass has, and the composition may really crystallise or unmix. VASP then calculated the cells in r²SCAN+rVV10 at one k-point, without spin. A cell counts as relaxed if no force is over 0.15 eV/Å. A learned potential proposes how the ions follow a strain or a field, and directions in which it slides are pinned. That can leave one cell's modulus a fifth too high. The moduli are Voigt's averages, an upper bound. Neighbours are counted within 1.32 times the cation's usual distance to its three nearest anions, and their means are over the cations. The mean bond length averages each kind of bond's median. The formation energy is from the elements' crystals and molecules, whose runs had their own cutoff and k-meshes, with no correction. The electrons' responses are plain r²SCAN's. The spectrum is of independent electrons on a finer mesh, with the empty bands raised by HSE06's shift. Tauc's line is fitted where α is 30,000 to 200,000 per cm, and no gap is given where it ends well below the cells' lowest transitions. The index is at 633 nm, from ε∞ in a finite field, with that spectrum's dispersion.", "check_against_measurements": {"summary": "Against measurements on dense films and bulk glasses of oxides and oxynitrides, this method's mean error, and its root-mean-square error in a change, were: density 1% low and 5% (45 cases); Young's modulus 18% low and 21% (29 cases); index 1% high and 3% (34 cases); dielectric constant κ 3% low and 37% (76 cases); Tauc gap 13% low and 23% (31 cases, and 1 with no value). Over amorphous materials of all sorts, they were 1% high and 2% for 50 bond lengths, and 1% high and 13% for 53 coordination numbers. No formation energy or thermal conductivity was compared.", "properties": {"density": {"bar": "met", "least_change_taken_as_resolved": "12%"}, "Young's modulus": {"bar": "missed, with an error in a change of 21% (23% among films), against a bar of 11% and 64% for predicting no change", "least_change_taken_as_resolved": "26%"}, "refractive index": {"bar": "missed, with an error in a change of 4.1% among films, against a bar of 3.5% and 19% for predicting no change", "least_change_taken_as_resolved": "7%"}, "dielectric constant κ": {"bar": "missed, with an error in a change of 37% (45% among films), against a bar of 15% and 90% for predicting no change", "least_change_taken_as_resolved": "57%"}, "mean bond length": {"bar": "missed, with an error in a change of 2.7% among films, against a bar of 2% and 22% for predicting no change", "least_change_taken_as_resolved": "4%"}, "mean coordination number": {"bar": "missed, with an error in a change of 13% (15% among films), against a bar of 10% and 69% for predicting no change", "least_change_taken_as_resolved": "17%"}}}, "atoms_in_the_cell": {"Ga": 8, "In": 28, "O": 59, "Zn": 5}, "density_g_per_cm3": 6.553, "youngs_modulus_gpa": 113.576, "mean_coordination": 5.268, "mean_bond_length_angstrom": 2.099, "formation_energy_ev_per_atom": -1.809, "bulk_modulus_gpa": 115.055, "shear_modulus_gpa": 42.523, "failures": [], "structure_from_the_learned_potential": {"cubic_cell_side_angstrom": 10.874, "positions_angstrom": {"Ga": [[4.347, 8.612, 6.102], [8.853, 7.963, 10.529], [6.584, 10.797, 6.573], [9.647, 2.574, 9.426], [8.168, 5.488, 8.408], [9.576, 2.648, 3.695], [9.512, 8.081, 3.122], [6.648, 8.906, 4.208]], "In": [[0.854, 0.147, 9.486], [2.478, 1.781, 3.668], [6.971, 2.366, 0.91], [3.908, 2.215, 0.579], [1.573, 9.656, 3.916], [3.359, 5.581, 0.304], [6.193, 1.115, 3.768], [3.946, 7.441, 3.39], [0.588, 2.012, 6.208], [6.176, 9.853, 1.127], [9.518, 4.996, 0.621], [9.281, 10.86, 1.596], [4.69, 7.767, 9.013], [8.168, 2.839, 6.695], [1.405, 3.963, 8.799], [4.831, 4.341, 3.258], [1.123, 7.854, 8.982], [6.451, 6.204, 0.677], [10.468, 5.361, 6.51], [4.575, 0.31, 9.026], [8.044, 5.458, 3.861], [5.76, 5.887, 6.449], [0.759, 7.516, 1.156], [2.573, 5.596, 6.198], [5.061, 3.898, 8.876], [1.018, 5.028, 3.336], [2.918, 9.805, 0.81], [0.498, 2.432, 1.207]], "O": [[3.143, 3.838, 9.941], [7.991, 7.559, 3.942], [4.279, 4.248, 6.923], [3.238, 5.43, 4.115], [4.417, 2.397, 4.217], [5.395, 8.869, 2.76], [10.43, 9.358, 4.068], [5.531, 7.572, 5.07], [9.608, 8.822, 1.372], [10.269, 3.878, 2.318], [5.373, 0.918, 1.76], [1.114, 9.284, 10.726], [0.093, 3.739, 10.399], [5.163, 5.746, 9.96], [9.498, 4.082, 8.018], [8.883, 6.565, 7.083], [10.496, 6.923, 10.409], [7.658, 0.305, 0.341], [6.417, 10.529, 8.337], [9.53, 1.576, 5.398], [4.698, 6.155, 1.897], [2.888, 7.321, 10.071], [2.376, 0.091, 2.495], [4.671, 9.526, 10.521], [8.163, 6.075, 10.127], [5.302, 3.649, 1.355], [0.52, 1.924, 8.356], [8.607, 1.527, 8.308], [10.365, 1.071, 10.783], [1.651, 5.605, 1.414], [10.427, 1.207, 2.728], [2.413, 2.883, 1.847], [3.628, 1.311, 7.432], [1.15, 6.036, 7.978], [5.44, 10.212, 5.214], [3.999, 9.437, 7.721], [2.91, 8.516, 4.963], [0.897, 3.018, 4.27], [6.539, 1.705, 5.94], [8.998, 9.112, 9.108], [6.473, 7.284, 7.944], [7.132, 8.148, 0.393], [5.445, 2.119, 9.925], [1.103, 9.685, 7.919], [8.408, 3.301, 10.668], [7.945, 9.638, 6.051], [3.931, 6.918, 7.052], [6.261, 4.827, 4.689], [7.693, 10.383, 3.365], [1.357, 3.873, 6.731], [1.761, 0.478, 5.314], [10.341, 6.539, 2.604], [7.801, 5.256, 1.863], [7.756, 2.37, 2.983], [6.848, 4.364, 7.702], [2.813, 0.698, 10.376], [9.154, 4.147, 5.047], [2.317, 8.325, 2.277], [0.825, 6.15, 5.086]], "Zn": [[4.558, 2.443, 6.2], [8.119, 8.333, 7.502], [9.182, 10.587, 4.889], [2.543, 10.598, 6.952], [8.087, 10.832, 9.282]]}}, "structure_relaxed_by_dft": {"cubic_cell_side_angstrom": 10.852, "positions_angstrom": {"Ga": [[4.321, 8.6, 6.099], [8.842, 7.945, 10.505], [6.555, 10.778, 6.566], [9.63, 2.573, 9.397], [8.126, 5.497, 8.381], [9.576, 2.63, 3.686], [9.481, 8.067, 3.114], [6.621, 8.885, 4.213]], "In": [[0.837, 0.14, 9.47], [2.481, 1.782, 3.665], [6.959, 2.376, 0.897], [3.898, 2.212, 0.58], [1.559, 9.651, 3.912], [3.35, 5.567, 0.308], [6.177, 1.122, 3.755], [3.922, 7.426, 3.385], [0.589, 2.006, 6.202], [6.169, 9.841, 1.143], [9.514, 4.99, 0.614], [9.257, 10.85, 1.585], [4.696, 7.748, 9.007], [8.153, 2.841, 6.669], [1.411, 3.959, 8.781], [4.834, 4.341, 3.246], [1.125, 7.841, 8.97], [6.439, 6.195, 0.682], [10.448, 5.356, 6.496], [4.568, 0.308, 9.02], [8.056, 5.437, 3.837], [5.756, 5.873, 6.428], [0.75, 7.505, 1.166], [2.573, 5.598, 6.188], [5.048, 3.885, 8.855], [1.028, 5.001, 3.331], [2.919, 9.782, 0.814], [0.516, 2.415, 1.2]], "O": [[3.143, 3.821, 9.928], [7.942, 7.534, 3.899], [4.263, 4.248, 6.907], [3.235, 5.413, 4.109], [4.418, 2.4, 4.201], [5.353, 8.868, 2.764], [10.399, 9.326, 4.084], [5.505, 7.543, 5.062], [9.604, 8.812, 1.365], [10.252, 3.853, 2.303], [5.351, 0.927, 1.758], [1.107, 9.27, 10.711], [0.108, 3.73, 10.382], [5.154, 5.731, 9.938], [9.475, 4.086, 8.002], [8.848, 6.552, 7.026], [10.479, 6.89, 10.394], [7.636, 0.315, 0.333], [6.408, 10.481, 8.33], [9.511, 1.565, 5.39], [4.692, 6.155, 1.895], [2.885, 7.316, 10.069], [2.368, 0.102, 2.481], [4.67, 9.505, 10.512], [8.14, 6.069, 10.108], [5.29, 3.656, 1.337], [0.52, 1.914, 8.341], [8.592, 1.519, 8.267], [10.326, 1.068, 10.759], [1.646, 5.602, 1.419], [10.439, 1.177, 2.73], [2.418, 2.906, 1.856], [3.642, 1.319, 7.423], [1.148, 6.029, 7.968], [5.39, 10.188, 5.223], [3.988, 9.421, 7.735], [2.878, 8.49, 4.966], [0.893, 3.009, 4.266], [6.529, 1.701, 5.914], [9.013, 9.093, 9.077], [6.484, 7.248, 7.942], [7.126, 8.141, 0.412], [5.447, 2.108, 9.904], [1.103, 9.664, 7.9], [8.393, 3.305, 10.633], [7.89, 9.596, 5.998], [3.931, 6.907, 7.065], [6.272, 4.808, 4.675], [7.657, 10.359, 3.336], [1.355, 3.871, 6.715], [1.768, 0.482, 5.302], [10.287, 6.5, 2.6], [7.776, 5.206, 1.848], [7.758, 2.347, 2.964], [6.828, 4.339, 7.677], [2.797, 0.703, 10.359], [9.149, 4.131, 5.038], [2.299, 8.316, 2.286], [0.827, 6.14, 5.068]], "Zn": [[4.553, 2.449, 6.177], [8.113, 8.323, 7.475], [9.151, 10.571, 4.874], [2.543, 10.584, 6.945], [8.079, 10.811, 9.266]]}}, "run_times": ["melt and quench on the learned potential PET-MAD-S 1.6 (with VASP's single points, to correct its pressure), 6 runs (100 atoms): 2,601 to 5,633 s each on 16 vCPUs (AMD EPYC, Intel Xeon).", "r²SCAN+rVV10 relaxation in VASP, 6 runs (100 atoms): 2,373 to 7,822 s each on 16 vCPUs (AMD EPYC, Intel Xeon).", "r²SCAN response to a field in VASP, 4 runs (100 atoms): 1,446 to 3,625 s each on 16 vCPUs (AMD EPYC, Intel Xeon).", "r²SCAN+rVV10 force constants in VASP, 4 runs (100 atoms): 1,786 to 2,514 s each on 16 vCPUs (AMD EPYC).", "r²SCAN+rVV10 elastic constants in VASP, 6 runs (100 atoms): 2,202 to 4,096 s each on 16 vCPUs (AMD EPYC, Intel Xeon).", "HSE06 levels in VASP, 4 runs (100 atoms): 411 to 457 s each on 16 vCPUs (AMD EPYC, Intel Xeon).", "r²SCAN optical spectrum in VASP, 4 runs (100 atoms): 2,112 to 2,553 s each on 16 vCPUs (AMD EPYC)."]}